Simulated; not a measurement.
{"formula": "YTi0.5Mn0.5O3", "space_group": "Pnma", "property": "random alloy", "of": {"alloy": "YTi1-xMnxO3", "x": 0.5}, "method": {"name": "r²SCAN+U (U = 1.7 eV on Mn and 1.4 eV on Ti) on a special quasirandom cell of 80 atoms, at 0 K and without the entropy of mixing; the gap is HSE06's without spin–orbit coupling, from that cell's highest filled level to its lowest empty one", "program": "The DFT code, and icet 4.0 for the arrangement", "known_error": "In our tests on 44 magnetic insulators of 3d metals, HSE06 missed the measured gap, mostly an edge of absorption, by 0.7 eV on average, and was usually too wide."}, "notes": ["The gap is that of one small arrangement, whose outermost levels may lie on a few atoms, so it can differ in a larger cell.", "HSE06 can hold up the moments of an open d shell, and open a false gap in a compound that is really a metal, or make a real gap far too wide.", "r²SCAN+U can choose the wrong magnetic order for an end member, or give one to a crystal that really has none.", "The distances are means over each shared site's 6 nearest atoms.", "The formation energy is relative to hcp Y (ferromagnetic in r²SCAN, unlike the real metal; the moments lower that metal by about 40 meV per Y atom), Mn's fitted energy, Ti's fitted energy and O₂'s fitted energy."], "caution": "Some of these results are doubtful; see the notes after them.", "structure": {"cell": {"a": 5.693, "b": 7.773, "c": 5.33}, "sites": [["Y", "4c", 0.0694, 0.25, 0.4798], [{"Ti": 0.5, "Mn": 0.5}, "4a", 0, 0, 0], ["O", "4c", 0.4481, 0.25, 0.6233], ["O", "8d", 0.1931, 0.5635, 0.689]], "relaxed_in": "r²SCAN+U", "starting_structure": "one between the relaxed YTiO3 and YMnO3, both begun in the structure of YTiO3, which is a measured one from the Crystallography Open Database"}, "values": {"band_gap_eV": 1.15, "mixing_energy_meV_per_atom": -61.8, "interaction_parameter_eV_per_shared_site": -1.236, "formation_energy_eV_per_atom": -3.379, "net_spin_moment_μB_per_atom": 0.5, "mean_sizes_of_spin_moments_in_atomic_spheres_μB": {"Mn": 4.1, "Ti": 0.07}, "density_g_per_cm3": 5.3, "volume_Å3_per_atom": 11.79, "volume_above_vegards_law_percent": 2.6, "mean_nearest_neighbour_distances_Å": {"Ti–O": 1.99, "Mn–O": 2.15}}, "ground_state": {"method": "r²SCAN+U", "program": "dft", "energy_above_hull_meV_per_atom": 41}, "notes_on_the_results": {"notes": ["Among measured and predicted phases the hull is of Y2TiO5 (Pnma) and MnO (Fm-3m), and lies 103 meV per atom below the end members in this structure, from which the mixing energy is taken.", "The cell's spins were started in the ferromagnetic order that was found for YMnO3, but any on Ti as they lie in YTiO3, with its ions' orbitals filled as in the end members. No other start was tried, so a lower state may exist, and a real alloy's spins may be disordered. The mixing energy is taken from each end member's own lowest state, which for YTiO3 is ferromagnetic.", "A U can give moments to a compound with one d electron that really has none, as it does the metal SrVO₃, and VO₂, whose ions really pair. An end member here has similarly small moments, so the alloy's values may share that doubt.", "The structure is the supercell's average, in YTiO3's symmetry, and the atoms lie up to 0.20 Å from its sites. A learned potential took the relaxation's first steps, and DFT finished it."]}, "run_times": {"this_property": ["r²SCAN+U single point, 13 runs (spin-polarised): from 8 s (20 atoms, 36 k-points) to 36 s (20 atoms, 180 k-points) on 16 vCPUs, summing to 4.3 min.", "r²SCAN+U single point, 18 runs: from 7 s (20 atoms, 24 k-points, spin-polarised, light settings) to 7.1 min (40 atoms, 100 k-points, spin-polarised) on 4 vCPUs, summing to 15 min.", "r²SCAN+U search for the lowest filling of the orbitals, 4 runs (20 atoms, 18 k-points, spin-polarised, light settings): 13 to 68 s each on 4 vCPUs (Intel Xeon), summing to 2.0 min.", "r²SCAN+U relaxation (20 atoms, 90 k-points, spin-polarised, 8 steps): 5 s on one H100 GPU.", "r²SCAN+U single point with band energies, 2 runs (20 atoms, 200 k-points, spin-polarised): 33 s (bands at 15 k-points) and 73 s (bands at 72 k-points) on 4 vCPUs.", "r²SCAN+U single point with band energies (20 atoms, 200 k-points, bands at 10 k-points, spin-polarised): 16 s on 16 vCPUs (Intel Xeon).", "The learned potential PET-OMat, first guess at the structure, which DFT may not use (20 atoms): 9 s on 4 vCPUs (AMD EPYC).", "r²SCAN+U single point, 8 runs (20 atoms, spin-polarised): from 13 s (24 k-points, light settings) to 58 s (96 k-points, light settings) on 4 vCPUs (Intel Xeon), summing to 5.2 min.", "r²SCAN+U single point, 24 runs (spin-polarised): from 10 s (20 atoms, 90 k-points, light settings) to 6.8 min (80 atoms, 48 k-points) on 16 vCPUs, summing to 20 min.", "r²SCAN+U relaxation, 5 runs (spin-polarised): from 33 s (20 atoms, 90 k-points, 6 steps) to 7.3 min (80 atoms, 3×3×3 k-mesh, 6 steps) on 16 vCPUs (Intel Xeon), summing to 12 min.", "r²SCAN+U single point with band energies, 6 runs (spin-polarised): from 19 s (20 atoms, 192 k-points, bands at 7 k-points) to 14 min (80 atoms, 48 k-points, bands at 67 k-points) on 16 vCPUs (Intel Xeon), summing to 36 min.", "The learned potential PET-OMat, relaxations of the shaken end members, with the choice of their supercell (80 atoms): 38 s on 4 vCPUs (AMD EPYC).", "icet and the learned potential PET-OMat, search for a special quasirandom structure, and its relaxation to start DFT from (80 atoms): 63 s on 4 vCPUs (AMD EPYC).", "HSE06 single point with band energies (80 atoms, 8 k-points, bands at 2 k-points, spin-polarised): 5.0 min on 32 vCPUs (Intel Xeon).", "Together these used 24 vCPU-hours and 5 s of an H100.", "Its runs, timed or not, include those on its pure end members."]}}